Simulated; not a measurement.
{"formula": "Mn3Fe", "space_group": "Pmmm", "property": "plasma frequency and Fermi velocity", "method": {"name": "r²SCAN", "program": "The DFT code and BoltzTraP2 26.3.1", "known_error": "In our tests on 28 metals, its plasma frequencies missed the measured ones by 13% in the median and were mostly too high, most of all in the magnets Fe and FeSn, at 1.7 and 2.6 times the measured."}, "notes": ["BoltzTraP2 interpolated the bands from 584 irreducible k-points. The sums over the Fermi surface are at 300 K, without spin–orbit coupling. The plasma frequency is Drude's, unscreened. All electrons are taken to have one mean free path λ, which isn't calculated. Correlations that make electrons heavier are left out.", "These are the figures of the magnetic order that is given, and can change much with that order.", "The remaining notes are on the crystal's structure and ground state.", "r²SCAN puts the magnetic metals Cr, Fe and Co too low in energy beside many of their compounds, so one that has been made can seem unstable, most of all where that element is among its competing phases.", "r²SCAN can give a metal moments that are too large, or that the real one lacks, and can choose the wrong order.", "r²SCAN's large moments on Mn made several metals' volumes over 5% too large in our tests."], "caution": "The crystal's structure or ground state is in some doubt; see the notes after the results.", "values": {"plasma_frequency_eV": 4.26, "rms_fermi_velocity_1e5_m_per_s": 3.76, "resistivity_times_mean_free_path_1e-16_ohm_m2": 10.9, "lowest_plasma_frequency_eV": 2.75, "highest_plasma_frequency_eV": 5.02, "resistivity_times_mean_free_path_along_best_axis_1e-16_ohm_m2": 7.53, "resistivity_times_mean_free_path_along_worst_axis_1e-16_ohm_m2": 22.5, "spin_polarisation_of_current_percent": -15}, "structure": {"cell": {"a": 2.854, "b": 3.25, "c": 5.704}, "sites": [["Mn", "1a", 0, 0, 0], ["Mn", "2t", 0.5, 0.5, 0.2575], ["Fe", "1c", 0, 0, 0.5]], "relaxed_in": "r²SCAN", "starting_structure": "a calculated one from the Materials Project"}, "ground_state": {"method": "r²SCAN", "program": "dft", "energy_above_hull_meV_per_atom": 40, "magnetic_order": "ferrimagnetic"}, "notes_on_the_results": {"notes": ["The plasma frequency is 5.02 eV along a, 4.65 along b and 2.75 along c, with a root mean square of 4.26.", "The resistivity times λ is 7.53 × 10⁻¹⁶ Ω m² along a, 10.3 along b and 22.5 along c, with a harmonic mean of 10.9.", "The mean plasma frequency is 2.77 eV for the majority spin and 3.23 eV for the minority spin, which add in squares. In these sums the two spins have 0.22 and 0.43 states per eV and atom, with root-mean-square velocities of 4.17 and 3.52 × 10⁵ m/s. With one relaxation time, the current's spin polarisation is 15%, in favour of the minority spin.", "The remaining notes are on the crystal's structure and ground state.", "The crystal's relaxation moved far from the starting structure."]}, "run_times": {"this_property": ["r²SCAN single point with band energies, 3 runs (4 atoms, 3,840 k-points, spin-polarised): from 12 s (bands at 230 k-points) to 15 s (bands at 320 k-points) on 16 vCPUs (AMD EPYC), summing to 41 s.", "BoltzTraP2, band interpolation and Boltzmann transport, 2 runs (4 atoms, 10 bands): 7 s (230 irreducible k-points) and 8 s (584 irreducible k-points) on 4 vCPUs (Intel Xeon).", "Together these used 12 vCPU-minutes."]}}